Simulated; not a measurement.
{"formula": "LaCuTa2O7Cl", "space_group": "P4/mmm", "property": "band gap", "method": {"name": "HSE06, without phonons or spin–orbit coupling, but for the values that name the coupling", "program": "dft", "known_error": "In our tests on nine magnetic oxides of copper, HSE06's gap was always wider than the measured one, by 1.4 eV on average."}, "notes": ["Whether the gap is direct is judged in the zone of the magnetic cell, which is twice as large as the crystal's primitive cell and folds its bands.", "Excitations within a partly filled d shell can absorb light far below this gap.", "That is with the moments along c, and is only an estimate, since a magnet's band edges may be other states in the two methods.", "The remaining notes are on the crystal's structure and ground state.", "r²SCAN can choose the wrong magnetic order, or give one to a crystal that really has none."], "values": {"band_gap_eV": 2.8, "gap_type": "direct", "least_direct_gap_eV": 2.8, "band_gap_with_spin_orbit_eV": 2.79, "sizes_of_the_largest_moments_within_atomic_spheres_μB": {"Cu": 0.72}}, "measured": ["Measured on (CuCl)LaTa2O7 (phase not stated): ordered moment 0.69 μB (for Cu, neutron diffraction)."], "structure": {"cell": {"a": 3.868, "c": 11.745}, "sites": [["La", "1a", 0, 0, 0], ["Cu", "1d", 0.5, 0.5, 0.5], ["Ta", "2h", 0.5, 0.5, 0.1929], ["O", "1c", 0.5, 0.5, 0], ["O", "2h", 0.5, 0.5, 0.3446], ["O", "4i", 0, 0.5, 0.1558], ["Cl", "1b", 0, 0, 0.5]], "relaxed_in": "r²SCAN", "starting_structure": "a calculated one from the Materials Project"}, "ground_state": {"method": "r²SCAN", "program": "dft", "energy_above_hull_meV_per_atom": 56, "band_gap_eV": 0.87, "band_gap_with_spin_orbit_eV": 0.86, "magnetic_order": "antiferromagnetic"}, "notes_on_the_results": {"notes": ["The gap with spin–orbit coupling is HSE06's, less the 0.01 eV that the coupling takes from the gap in r²SCAN on this structure."]}, "run_times": {"this_property": ["HSE06 single point with band energies (24 atoms, 18 k-points, bands at 6 k-points, spin-polarised): 7.3 min on 16 vCPUs (AMD EPYC)."]}}